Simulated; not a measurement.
{"formula": "GdCd4O(BO3)3", "space_group": "Cm", "property": "the gap in a hybrid made for molecules, with unscreened exchange at long range", "method": {"name": "a long-range corrected hybrid, starting from the crystal as relaxed in r²SCAN", "program": "dft", "settings": {"hybrid": "LC-wPBE"}, "run_in": "LC-ωPBE", "as_run": ["The DFT code calculated the crystal as relaxed in r²SCAN, with no atom moved and in its magnetic order, in LC-ωPBE, which has no exact exchange at short range and 100% at long range, on PBE."], "in_general": "CAM-B3LYP (Yanai et al., 2004) and LC-ωPBE (Vydrov and Scuseria, 2006) lack a crystal's screening. Spin–orbit coupling and zero-point motion are left out. Allowing for those, in our tests CAM-B3LYP's gaps were 1 to 3 eV too wide in semiconductors and main-group oxides, and LC-ωPBE's 4 to 5, reaching 5 and 7 with partly filled d shells. CAM-B3LYP was within about 1 eV in alkali halides and alkaline-earth fluorides. The DFT code gives the levels and the moments. Our own scripts find the band edges, taking levels between the k-mesh's points from a like hybrid of shorter range."}, "notes": ["The DFT code calculated the crystal as relaxed in r²SCAN, with no atom moved and in its magnetic order, in LC-ωPBE, which has no exact exchange at short range and 100% at long range, on PBE."], "values": {"band_gap_by_LC-ωPBE_in_eV": 9.24}, "structure": {"cell": {"a": 7.934, "b": 15.711, "c": 3.528, "beta": 100.12}, "sites": [["Gd", "2a", 0.0018, 0, -0.0058], ["Cd", "4b", 0.1435, 0.3874, 0.336], ["Cd", "4b", 0.2677, 0.1842, 0.6394], ["B", "2a", 0.3752, 0, 0.7082], ["B", "4b", 0.4579, 0.3036, 0.091], ["O", "2a", 0.2011, 0, 0.5849], ["O", "2a", 0.8224, 0, 0.4209], ["O", "4b", 0.0968, 0.1435, 0.0736], ["O", "4b", 0.298, 0.3255, 0.8963], ["O", "4b", 0.4614, 0.0764, 0.7691], ["O", "4b", 0.4797, 0.232, 0.3158]], "relaxed_in": "r²SCAN", "starting_structure": "a measured one from the Crystallography Open Database"}, "notes_on_the_results": {"notes": ["Band gap (LC-ωPBE): 9.24 eV, indirect. The least direct gap is 9.29 eV. That is in the zone of the magnetic cell, which is twice as large as the crystal's primitive cell and folds its bands. r²SCAN's own gap is 2.63 eV, and its least direct gap is 2.72 eV.", "Moments in LC-ωPBE: Gd 6.83 (6.84 before) μB, with a net moment of 0.00 μB per formula unit."]}, "run_times": {"this_calculation": ["LC-ωPBE single point (36 atoms, 3×3×3 k-mesh, spin-polarised): 18 min on 16 vCPUs (Intel Xeon).", "The DFT code, double-range-separated hybrid single point with band energies (36 atoms, 3×3×3 k-mesh, bands at 5 k-points, spin-polarised): 8.7 min on 32 vCPUs (Intel Xeon).", "Together these used 9.3 vCPU-hours."]}}